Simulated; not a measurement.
{"formula": "MoO2ICl", "space_group": "Cc", "property": "orbital make-up of the electronic states", "method": {"name": "r²SCAN+rVV10, with Löwdin's projections of the states", "program": "our DFT code", "known_error": "In our tests on 61 crystals, our DFT code and VASP agreed within 0.05 eV on a centre and 1 point on a share nine times in ten, but another choice of orbitals often changes a share by 10 to 60% of itself, and typically moves a centre by 0.1 eV, or by 0.3 for an early metal's d and 0.7 for a metal's p."}, "notes": ["Our DFT code projects the states on free atoms' orbitals, made orthogonal by Löwdin's method, and our own script averages over energy, so counts and shares are approximate.", "A shell's centre is the mean energy of the middle 80% of its filled states, over all its element's atoms, and its marks are the means around their 10% and 90% points. Its count includes its share of the bonds, so a formally empty shell has one too.", "What a shell has below the lowest energy that is counted, as in the 2s bands of N, O and F, is left out, so its count can be short.", "Energies are from the valence-band top, and states are counted down to −12 eV. A shell may have gaps between its marks, so its centre is a mean and needn't be a level. Weight in a distant band can pull a mark far out, and the centre too.", "The shares of the highest filled and the lowest empty state are means over any states that are degenerate with them. Those within 0.3 eV can differ, since a flatter band nearby can outweigh that state.", "The rest of the states lies in shells that aren't named, such as most elements' outer s, or in no orbital, as between the atoms. Most metals' empty p shells aren't projected on, so their neighbours' counts and shares take in part of that weight.", "These states are calculated without spin–orbit coupling, which would split I 5p.", "The remaining notes are on the crystal's structure and ground state.", "With spin–orbit coupling a gap in r²SCAN+rVV10 is usually too narrow, so it needn't be nearer the real one than the gap without."], "caution": "The crystal's structure or ground state is in some doubt; see the notes after the results.", "values": {"filled_shells": {"Mo 4d": {"electrons_per_atom": 3.7, "centre_eV": -4.85, "lower_mark_eV": -7.1, "upper_mark_eV": -1.6}, "O 2p": {"electrons_per_atom": 4.6, "centre_eV": -4.37, "lower_mark_eV": -6.8, "upper_mark_eV": -2.0}, "I 5p": {"electrons_per_atom": 5.0, "centre_eV": -1.46, "lower_mark_eV": -3.4, "upper_mark_eV": -0.3}, "Cl 3p": {"electrons_per_atom": 5.3, "centre_eV": -2.24, "lower_mark_eV": -4.2, "upper_mark_eV": -1.1}}, "shares_within_0.3_eV_of_the_valence_band_top_percent": {"I 5p": 57, "Mo 4d": 19, "Cl 3p": 18, "O 2p": 5, "the rest": 1}, "shares_within_0.3_eV_of_the_conduction_band_bottom_percent": {"Mo 4d": 46, "I 5p": 35, "Cl 3p": 10, "O 2p": 7, "the rest": 2}, "shares_of_the_highest_filled_state_percent": {"Cl 3p": 42, "Mo 4d": 32, "I 5p": 23, "O 2p": 2, "the rest": 1}, "shares_of_the_lowest_empty_state_percent": {"Mo 4d": 47, "I 5p": 37, "Cl 3p": 10, "O 2p": 5, "the rest": 2}}, "structure": {"cell": {"a": 15.776, "b": 4.03, "c": 7.332, "beta": 103.43}, "sites": [["Mo", "4a", 0, 0.0928, 0], ["O", "4a", 0.0011, -0.0002, 0.7504], ["O", "4a", 0.0016, 0.4854, 0.5007], ["I", "4a", 0.1745, -0.0061, 0.5869], ["Cl", "4a", 0.3504, 0.4987, 0.9249]], "relaxed_in": "r²SCAN+rVV10", "starting_structure": "a calculated one from the Open Quantum Materials Database"}, "ground_state": {"method": "r²SCAN+rVV10", "program": "our DFT code", "energy_above_hull_meV_per_atom": 22, "magnetic_order": "none"}, "notes_on_the_results": {"notes": ["The remaining notes are on the crystal's structure and ground state.", "At its size, the gap in r²SCAN+rVV10 is typically 20 to 40% too narrow, by our tests, and can be under half the real one."]}, "run_times": {"this_property": ["Our DFT code, r²SCAN+rVV10 single point with density of states (10 atoms, 256 k-points, 1,568-point k-mesh for the density of states): 1.7 min on 16 vCPUs (Intel Xeon)."]}}